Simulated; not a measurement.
{"material": "amorphous Ge₂₉Sn₁₂Si₉Te₅₀", "nominal_atomic_percent": {"Ge": 29.0, "Si": 9.0, "Sn": 12.0, "Te": 50.0}, "how_its_cells_were_made": "A learned potential (a NEP) cooled 6 melts of about 100 atoms (starting temperature 1200 K) at 0.7 K/ps, under 0.3 GPa, and another, PET-MAD, annealed them. VASP, in r²SCAN+rVV10 without spin, then relaxed each glass's atoms and volume at 0 K. The melts were cooled under a load, which was chosen to bring six trial glasses near their measured densities. So fast a quench leaves more disorder than a real glass has, and the composition may really crystallise or unmix.", "cell": "Number 4 of 6. One cell's values scatter about the glass's.", "atoms_in_the_cell": {"Ge": 29, "Si": 9, "Sn": 12, "Te": 50}, "structure": {"method": "A learned potential's quench, last relaxed in r²SCAN+rVV10 by our DFT code.", "cubic_cell_side_angstrom": 14.641, "positions_angstrom": {"Ge": [[7.33, 0.22, 1.71], [11.88, 2.02, 6.38], [5.42, 3.94, 5.5], [11.3, 5.98, 11.59], [1.55, 0.0, 5.63], [7.94, 12.52, 8.07], [11.16, 2.02, 10.88], [2.19, 0.68, 3.25], [14.38, 10.9, 12.03], [6.84, 1.89, 8.48], [2.1, 5.88, 13.72], [10.76, 14.08, 3.5], [5.63, 0.23, 3.56], [14.46, 9.04, 6.16], [9.78, 0.73, 6.73], [14.07, 4.68, 6.28], [0.08, 6.93, 2.88], [2.86, 6.43, 7.69], [0.78, 1.59, 7.66], [0.31, 1.89, 12.29], [6.23, 8.08, 5.12], [5.24, 10.27, 1.06], [3.03, 9.25, 1.54], [8.9, 3.11, 11.59], [12.83, 10.5, 14.02], [8.04, 10.94, 11.31], [9.9, 4.78, 1.03], [0.55, 14.18, 11.45], [0.69, 6.0, 11.63]], "Si": [[8.2, 9.76, 2.07], [11.07, 12.1, 2.19], [2.1, 7.0, 4.2], [8.43, 7.0, 4.6], [9.75, 8.4, 3.16], [7.34, 1.54, 12.57], [12.62, 0.51, 4.59], [7.77, 13.05, 0.16], [9.3, 11.4, 0.84]], "Sn": [[13.8, 9.1, 1.58], [0.04, 8.6, 10.22], [3.98, 14.59, 13.95], [4.75, 8.35, 12.38], [12.79, 4.08, 0.91], [5.66, 14.33, 6.35], [10.09, 3.73, 4.45], [9.55, 8.45, 8.53], [2.57, 11.68, 8.69], [0.37, 0.61, 1.25], [4.56, 4.12, 10.39], [5.58, 9.41, 8.46]], "Te": [[3.82, 13.43, 2.17], [2.08, 2.34, 14.16], [4.08, 7.07, 2.63], [1.26, 10.76, 2.7], [12.91, 12.76, 0.67], [9.74, 5.86, 6.43], [5.75, 11.91, 13.69], [4.73, 5.45, 13.17], [5.93, 12.09, 9.84], [13.25, 6.09, 13.35], [1.86, 12.43, 12.94], [7.52, 4.28, 9.65], [3.13, 8.33, 10.02], [14.39, 10.85, 8.22], [11.66, 4.34, 9.64], [14.1, 13.13, 4.93], [10.0, 11.27, 9.37], [2.14, 14.55, 9.37], [11.72, 10.06, 3.72], [13.9, 6.96, 7.8], [7.9, 9.84, 6.41], [4.21, 2.27, 7.19], [7.84, 5.12, 2.85], [12.75, 6.05, 4.3], [9.03, 5.39, 12.98], [12.92, 13.0, 11.19], [10.77, 7.3, 1.12], [1.09, 4.91, 1.47], [13.07, 0.6, 8.32], [1.75, 8.54, 14.01], [6.22, 2.06, 0.16], [7.78, 2.27, 5.68], [13.82, 2.35, 3.29], [12.61, 1.92, 13.46], [5.31, 1.27, 11.05], [9.7, 1.28, 1.97], [8.85, 14.12, 12.78], [7.31, 8.3, 10.64], [0.88, 3.62, 10.42], [5.61, 6.31, 7.22], [9.21, 13.16, 5.37], [3.25, 12.61, 5.95], [10.26, 10.31, 13.4], [11.57, 8.43, 10.83], [2.58, 8.68, 6.06], [6.87, 8.27, 0.5], [2.04, 4.75, 5.32], [9.11, 0.24, 9.2], [6.36, 11.01, 3.31], [4.22, 2.47, 3.14]]}}, "density": {"method": "The volume that VASP's r²SCAN+rVV10 gave after the learned potential's quench.", "known_error": "It was about 4% under the measured density in 32 chalcogenide glasses and films.", "g_per_cm3": 5.38}, "thermal_conductivity": {"method": "Calculated by the harmonic theory of Allen and Feldman, in r²SCAN+rVV10 without spin, by our plane-wave PAW DFT code. That relaxed the cell's atoms again at its volume, to 0.003 eV/Å, and found its force constants by perturbation theory, at 300 eV and Γ. They were interpolated to 4×4×4 wavevectors, with the long-ranged forces of the Born charges. A mode's diffusivity sums its couplings to the others by the heat flux, and we gave that sum's delta function a Gaussian's standard deviation of 0.33 meV, which is four spacings of the lower half of the modes. The modes have Bose–Einstein statistics, and the structure is frozen at every temperature. Anharmonicity, the long free paths of sound waves, any electrons' heat and a film's interfaces are left out.", "known_error": "It usually reads low, and it failed its check on changes. For about 35 chalcogenide glasses and films at room temperature, it gave a median of about 0.75 of the measured value, and 0.6 to 1.15 for eight in ten. Most bulk selenides read about 0.7, as did Ge₂Sb₂Te₅, the best-measured film, while one laboratory's films and two Te-rich glasses mostly read high. It followed the changes among bulk Ge–Ga–Se glasses, but among like tellurides it did worse than assuming none. Other temperatures are unchecked, and many such glasses soften or crystallise below 600 K.", "at_300_k_w_per_m_k": 0.16, "along_x_y_and_z_at_300_k_w_per_m_k": [0.17, 0.15, 0.162], "by_temperature_w_per_m_k": {"100 K": 0.15, "150 K": 0.156, "200 K": 0.158, "250 K": 0.16, "300 K": 0.16, "400 K": 0.161, "500 K": 0.161, "600 K": 0.162}}, "dielectric_response": {"method": "Perturbation theory in r²SCAN+rVV10 by our DFT code, on one shifted k-point, with the ions' part from the harmonic modes at Γ. One soft mode can dominate that part in a cell.", "known_error": "These weren't checked against measurements, and defect levels in a quenched cell's gap can inflate them. In 99 chalcogenide cells the electronic constant was a median 6% above that of a method in VASP, and the static one 9%. In this cell, the program warned that the k-points may be too few for this response.", "electronic_dielectric_constant": 18.9, "static_dielectric_constant": 35.7, "mean_born_charges_e": {"Ge": 1.97, "Si": 1.25, "Sn": 3.3, "Te": -2.16}}, "run_times": ["r²SCAN+rVV10 relaxation, perturbation theory with a field and Allen–Feldman sums in our DFT code (100 atoms): 907 s on 16 vCPUs (AMD EPYC)."]}